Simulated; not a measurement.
{"material": "amorphous Hf₀.₈Si₀.₂O₂ on Si₃Ge", "family": "amorphous insulators on silicon, germanium and other cubic channels", "design": {"channel": "Si3Ge", "host": "Hf", "guest": "Si", "share": 0.2, "nitrogen": 0}, "what": "one periodic stack of amorphous Hf₀.₈Si₀.₂O₂ and Si₃Ge(001), with two interfaces", "formula": "Hf32Ge24O96Si72", "method": "A stack is periodic, with two abrupt interfaces on Si₃Ge(001), and has no native oxide, interlayer, hydrogen or fixed charge. The insulator has just enough extra anions to take the electrons of the faces' cut bonds. The channel is an unstrained, ordered cell of eight atoms, and not a random alloy. The insulator was melted and quenched between the faces by the learned potential PET-MAD, with every mass set to 25 u, under restraints that keep the channel whole, its back bonds free of anions, the anions apart and the film unpolarised. Then r²SCAN relaxed it for up to about eight steps at one k-point, with the channel's inner planes held, and lined up the two sides by the potentials at their atoms. The insulator's edges are medians over 6 cells of the glass alone, which PET-MAD quenched and r²SCAN relaxed. They are from PBE0 with 1/ε∞ of exact exchange, in one snapshot of PET-MAD's zero-point and 300 K vibrations. The channel's edges are HSE06's at r²SCAN's lattice, with the valence edge raised as spin–orbit coupling raises r²SCAN's. The code is our DFT code, but for the channel's lattice and spin–orbit shift and the glass's ε∞, which are VASP's.", "check_against_measurements": {"summary": "This method failed its check, against internal photoemission from one group on 12 channels and photoemission from seven groups on silicon. Between channels, a change in the insulator's conduction edge over the channel's valence edge was 0.68 eV off (root mean square), where 0.5 was allowed and predicting no change gives 0.70. A change of insulator was 0.69 eV off for electrons, against 0.64, and 0.87 for holes, against 0.92. Without silica, both were about twice as far off as predicting no change. Against internal photoemission, the conduction edges of insulators other than silica lay 0.5 eV too low on silicon, on average, and 0.5 eV too high on germanium. Barriers for holes were 0.7 eV too high on average, and Al₂O₃'s and HfO₂'s on silicon 0.9 to 2.3 eV too high. Nine of the alloy channels weren't compared, SiGe among them. The channel's gap, which the barrier for electrons subtracts, is unchecked, as are the density, the permittivity and the bonds.", "properties": {}}, "caveats": ["The potential feels no long-range field, and it sets where the ions near the interface end up, and so the interface's dipole. Melting eight pairs again in r²SCAN moved their mean barriers by up to 0.7 eV, and the standard errors leave that out.", "A stack has a gap if r²SCAN gives it over 0.3 eV at its one k-point. The others are averaged in, and the mean is unsound if they are the majority.", "By our own rule, a cell is partly crystallised if its cations' strongest Bragg peak is over half a perfect crystal's. Glassy ones have 0.15 to 0.4 of it, and some lie between.", "The hybrid's gaps of these glasses can miss those of real films by about 2 eV either way. Silica's is 9.9 eV against a measured 8.9 (Afanas'ev and Stesmans, 2000)."], "against_photoemission": "This very pair wasn't compared. In the check's Hf₀.₇Si₀.₃O₂ on Si, the insulator's conduction edge over the channel's valence edge is 0.37 eV below the median of 2 series of measurements (whose values span 0.5 eV), and the barrier for holes is 1.20 eV above the median of 2 series of measurements (whose values span 0.6 eV). In the check's Hf₀.₉Si₀.₁O₂ on Si, the insulator's conduction edge over the channel's valence edge is 0.25 eV below one group's measured value, and the barrier for holes is 0.63 eV above one group's measured value. This design may miss by another amount.", "this_stack": {"electron_barrier_ev": 1.715, "hole_barrier_ev": 3.969, "r2scan_gap_at_one_k_point_ev": 1.106}, "mean_of_all_stacks": {"electron_barrier_ev": 2.032, "hole_barrier_ev": 3.651, "percent_with_a_gap": 100.0}, "partly_crystallised": false, "strongest_bragg_peak_of_the_cations": 0.273, "mean_atom_of_the_channel_faces": {"bonds_to_insulator_anions": 2.062, "bonds_to_insulator_cations": 0.062, "bonds_along_the_face": 0.0, "share_with_under_four_bonds": 0.0}, "largest_force_left_ev_angstrom": 0.098, "quench_ps": 13.8, "structure_from_learned_potential": {"lattice_angstrom": [[10.99, 0.0, 0.0], [0.0, 10.99, 0.0], [0.0, 0.0, 30.926]], "sites_fractional": [["Si", 0.0539, 0.0423, 0.4516], ["Si", 0.259, 0.2379, 0.4368], ["Si", 0.005, 0.4939, 0.4353], ["Si", 0.2122, 0.6878, 0.45], ["Si", 0.5048, 0.9844, 0.4455], ["Si", 0.8085, 0.2895, 0.446], ["Si", 0.4618, 0.4386, 0.4525], ["Si", 0.7709, 0.7327, 0.4485], ["Ge", 0.1309, 0.3645, 0.3953], ["Si", 0.3857, 0.1092, 0.3981], ["Ge", 0.1276, 0.8659, 0.4087], ["Si", 0.3734, 0.6045, 0.4064], ["Ge", 0.6279, 0.3639, 0.4062], ["Si", 0.8972, 0.1302, 0.4041], ["Ge", 0.6342, 0.8581, 0.4042], ["Si", 0.8783, 0.622, 0.3963], ["Si", 0.9997, 0.2469, 0.3532], ["Ge", 0.2478, 0.991, 0.3565], ["Si", 0.0015, 0.7546, 0.3564], ["Ge", 0.2537, 0.5005, 0.3542], ["Si", 0.5037, 0.2458, 0.3563], ["Ge", 0.7557, 0.0006, 0.3595], ["Si", 0.4967, 0.7416, 0.3593], ["Ge", 0.7434, 0.4968, 0.3559], ["Si", 0.1236, 0.1264, 0.3109], ["Si", 0.3764, 0.3736, 0.3109], ["Si", 0.1236, 0.6264, 0.3109], ["Si", 0.3764, 0.8736, 0.3109], ["Si", 0.6236, 0.1264, 0.3109], ["Si", 0.8764, 0.3736, 0.3109], ["Si", 0.6236, 0.6264, 0.3109], ["Si", 0.8764, 0.8736, 0.3109], ["Si", 0.9986, 0.0014, 0.2675], ["Si", 0.2514, 0.2486, 0.2675], ["Si", 0.9986, 0.5014, 0.2675], ["Si", 0.2514, 0.7486, 0.2675], ["Si", 0.4986, 0.0014, 0.2675], ["Si", 0.7514, 0.2486, 0.2675], ["Si", 0.4986, 0.5014, 0.2675], ["Si", 0.7514, 0.7486, 0.2675], ["Ge", 0.1236, 0.3736, 0.2231], ["Si", 0.3764, 0.1264, 0.2231], ["Ge", 0.1236, 0.8736, 0.2231], ["Si", 0.3764, 0.6264, 0.2231], ["Ge", 0.6236, 0.3736, 0.2231], ["Si", 0.8764, 0.1264, 0.2231], ["Ge", 0.6236, 0.8736, 0.2231], ["Si", 0.8764, 0.6264, 0.2231], ["Si", 0.9986, 0.2486, 0.1777], ["Ge", 0.2514, 0.0014, 0.1777], ["Si", 0.9986, 0.7486, 0.1777], ["Ge", 0.2514, 0.5014, 0.1777], ["Si", 0.4986, 0.2486, 0.1777], ["Ge", 0.7514, 0.0014, 0.1777], ["Si", 0.4986, 0.7486, 0.1777], ["Ge", 0.7514, 0.5014, 0.1777], ["Si", 0.1236, 0.1264, 0.1333], ["Si", 0.3764, 0.3736, 0.1333], ["Si", 0.1236, 0.6264, 0.1333], ["Si", 0.3764, 0.8736, 0.1333], ["Si", 0.6236, 0.1264, 0.1333], ["Si", 0.8764, 0.3736, 0.1333], ["Si", 0.6236, 0.6264, 0.1333], ["Si", 0.8764, 0.8736, 0.1333], ["Si", 0.9971, 0.0023, 0.0882], ["Si", 0.2529, 0.2493, 0.0902], ["Si", 0.9974, 0.4985, 0.092], ["Si", 0.2533, 0.7529, 0.0901], ["Si", 0.4946, 0.0074, 0.0883], ["Si", 0.752, 0.2482, 0.0859], ["Si", 0.495, 0.4999, 0.0885], ["Si", 0.7472, 0.7564, 0.0915], ["Ge", 0.1205, 0.3739, 0.0479], ["Si", 0.3959, 0.1565, 0.0449], ["Ge", 0.134, 0.8835, 0.0453], ["Si", 0.376, 0.6312, 0.0453], ["Ge", 0.6119, 0.3701, 0.0407], ["Si", 0.8796, 0.1239, 0.0394], ["Ge", 0.6247, 0.879, 0.0452], ["Si", 0.8803, 0.635, 0.0524], ["Si", 0.0198, 0.2431, 0.9989], ["Ge", 0.2451, 0.0489, 0.0039], ["Si", 0.0211, 0.7328, 0.0086], ["Ge", 0.226, 0.5217, 0.003], ["Si", 0.5702, 0.2517, 0.9761], ["Ge", 0.7358, 0.0071, 0.9914], ["Si", 0.5045, 0.7511, 0.0019], ["Ge", 0.7239, 0.544, 0.0086], ["Hf", 0.7203, 0.8934, 0.7601], ["Si", 0.445, 0.194, 0.6531], ["Hf", 0.1733, 0.1084, 0.9027], ["O", 0.2813, 0.0274, 0.7349], ["Hf", 0.727, 0.2486, 0.597], ["O", 0.4927, 0.7117, 0.5353], ["O", 0.8146, 0.6272, 0.665], ["O", 0.8533, 0.8024, 0.7357], ["O", 0.3664, 0.146, 0.6116], ["O", 0.4595, 0.2514, 0.9395], ["O", 0.3838, 0.7104, 0.7015], ["O", 0.906, 0.3997, 0.4598], ["O", 0.3317, 0.2648, 0.6778], ["Hf", 0.5283, 0.3685, 0.7925], ["Hf", 0.2022, 0.2572, 0.6223], ["Hf", 0.9719, 0.299, 0.697], ["Hf", 0.8157, 0.4515, 0.7739], ["O", 0.9071, 0.8362, 0.5561], ["O", 0.2729, 0.7209, 0.497], ["O", 0.4939, 0.2976, 0.8547], ["Si", 0.1826, 0.6262, 0.7819], ["O", 0.5799, 0.2311, 0.7451], ["Hf", 0.8883, 0.7209, 0.6066], ["O", 0.1837, 0.4745, 0.7754], ["Hf", 0.394, 0.6424, 0.8561], ["O", 0.7658, 0.526, 0.8732], ["O", 0.105, 0.1496, 0.6673], ["O", 0.2865, 0.4934, 0.8582], ["Hf", 0.1343, 0.5355, 0.6192], ["O", 0.017, 0.7231, 0.8992], ["O", 0.8501, 0.9074, 0.6375], ["O", 0.5199, 0.9591, 0.7569], ["O", 0.9524, 0.3139, 0.9601], ["O", 0.7677, 0.2288, 0.492], ["Hf", 0.9177, 0.6415, 0.8566], ["Hf", 0.2714, 0.3711, 0.7315], ["Si", 0.9641, 0.9873, 0.8166], ["O", 0.1628, 0.1436, 0.4626], ["O", 0.868, 0.8265, 0.4706], ["O", 0.7774, 0.751, 0.8949], ["O", 0.9883, 0.1184, 0.8404], ["O", 0.0014, 0.9999, 0.4991], ["Hf", 0.6493, 0.6217, 0.9114], ["O", 0.7769, 0.3494, 0.6594], ["O", 0.2872, 0.0215, 0.8684], ["O", 0.4873, 0.5301, 0.9025], ["O", 0.7721, 0.525, 0.9539], ["O", 0.9983, 0.5938, 0.5845], ["Hf", 0.1759, 0.8028, 0.6748], ["O", 0.0723, 0.3823, 0.6506], ["O", 0.675, 0.2994, 0.9409], ["O", 0.8767, 0.6154, 0.7898], ["O", 0.7975, 0.2513, 0.8785], ["Hf", 0.8341, 0.2012, 0.8155], ["Si", 0.3696, 0.6017, 0.6638], ["O", 0.4332, 0.8298, 0.967], ["O", 0.723, 0.6493, 0.5901], ["O", 0.6951, 0.0825, 0.841], ["O", 0.7656, 0.9972, 0.518], ["O", 0.6753, 0.4286, 0.5818], ["O", 0.5074, 0.5615, 0.6515], ["O", 0.7659, 0.967, 0.9349], ["O", 0.2272, 0.4073, 0.5891], ["O", 0.2859, 0.0215, 0.9486], ["Si", 0.7193, 0.961, 0.6531], ["O", 0.0641, 0.9237, 0.6975], ["O", 0.8901, 0.1383, 0.6821], ["O", 0.1973, 0.2904, 0.8821], ["O", 0.04, 0.0041, 0.9177], ["O", 0.1147, 0.895, 0.6187], ["Si", 0.6831, 0.1166, 0.5094], ["Si", 0.3879, 0.7996, 0.5156], ["O", 0.5783, 0.0844, 0.4747], ["O", 0.5403, 0.0158, 0.8954], ["O", 0.953, 0.3579, 0.8118], ["Hf", 0.7061, 0.2002, 0.6968], ["O", 0.4332, 0.8877, 0.4765], ["O", 0.8996, 0.8886, 0.8483], ["O", 0.9343, 0.4713, 0.7228], ["O", 0.0813, 0.9594, 0.7878], ["O", 0.7171, 0.6492, 0.488], ["O", 0.7052, 0.0025, 0.7048], ["Hf", 0.6783, 0.9036, 0.8708], ["O", 0.5203, 0.4744, 0.4988], ["O", 0.1113, 0.6316, 0.9873], ["O", 0.6265, 0.167, 0.5535], ["O", 0.9914, 0.4781, 0.8849], ["O", 0.6039, 0.8728, 0.6452], ["O", 0.7013, 0.3409, 0.8099], ["O", 0.1404, 0.1146, 0.5878], ["Hf", 0.5141, 0.6214, 0.7541], ["O", 0.3526, 0.3358, 0.4614], ["O", 0.1101, 0.2554, 0.7391], ["Hf", 0.1115, 0.4209, 0.8413], ["O", 0.542, 0.7674, 0.8865], ["O", 0.5261, 0.5567, 0.8144], ["Hf", 0.3881, 0.9091, 0.9085], ["O", 0.6654, 0.8266, 0.8147], ["Hf", 0.6203, 0.5859, 0.5352], ["O", 0.8263, 0.2678, 0.7445], ["Hf", 0.6854, 0.5169, 0.6398], ["O", 0.2756, 0.6649, 0.6286], ["Hf", 0.9373, 0.6582, 0.7177], ["Hf", 0.932, 0.8669, 0.9189], ["O", 0.4807, 0.0806, 0.6852], ["Hf", 0.2674, 0.9795, 0.5992], ["O", 0.6089, 0.1114, 0.9849], ["Hf", 0.6121, 0.191, 0.8865], ["O", 0.0391, 0.6843, 0.6601], ["O", 0.2717, 0.5, 0.681], ["O", 0.6565, 0.506, 0.7453], ["O", 0.0945, 0.6166, 0.8247], ["O", 0.9279, 0.8122, 0.9802], ["Hf", 0.3618, 0.3842, 0.9052], ["O", 0.5647, 0.2766, 0.6482], ["O", 0.1347, 0.1626, 0.9792], ["O", 0.3622, 0.2644, 0.7773], ["O", 0.8921, 0.1746, 0.5936], ["O", 0.4274, 0.4628, 0.7431], ["O", 0.3361, 0.8904, 0.5523], ["Si", 0.8861, 0.9129, 0.5127], ["Hf", 0.9845, 0.0539, 0.6292], ["Hf", 0.1115, 0.0591, 0.7348], ["O", 0.6954, 0.0977, 0.6352], ["O", 0.1018, 0.5877, 0.4608], ["O", 0.3234, 0.6708, 0.7916], ["Hf", 0.4343, 0.1118, 0.7492], ["O", 0.2826, 0.4529, 0.9557], ["O", 0.6095, 0.6562, 0.9799], ["O", 0.854, 0.0293, 0.7816], ["O", 0.1231, 0.6914, 0.739], ["O", 0.6022, 0.7643, 0.7277], ["Hf", 0.4877, 0.8795, 0.6939], ["O", 0.3296, 0.9035, 0.6556], ["O", 0.3022, 0.7685, 0.8841], ["Hf", 0.8454, 0.3896, 0.9155]]}, "structure_after_r2scan": {"lattice_angstrom": [[10.99, 0.0, 0.0], [0.0, 10.99, 0.0], [0.0, 0.0, 30.926]], "sites_fractional": [["Si", 0.0515, 0.0434, 0.4499], ["Si", 0.2581, 0.2382, 0.4355], ["Si", 0.0037, 0.4964, 0.4337], ["Si", 0.2092, 0.6914, 0.448], ["Si", 0.5019, 0.9909, 0.4442], ["Si", 0.8072, 0.2925, 0.4446], ["Si", 0.4589, 0.4408, 0.452], ["Si", 0.7665, 0.7325, 0.4483], ["Ge", 0.1299, 0.3654, 0.3949], ["Si", 0.3843, 0.1113, 0.3966], ["Ge", 0.125, 0.8673, 0.4082], ["Si", 0.3712, 0.6049, 0.4067], ["Ge", 0.6262, 0.3661, 0.4064], ["Si", 0.8965, 0.1332, 0.4037], ["Ge", 0.6316, 0.8601, 0.4048], ["Si", 0.8753, 0.6236, 0.396], ["Si", 0.0, 0.2473, 0.3524], ["Ge", 0.2468, 0.9912, 0.3558], ["Si", 0.0, 0.755, 0.356], ["Ge", 0.2539, 0.501, 0.3536], ["Si", 0.5044, 0.247, 0.3558], ["Ge", 0.7558, 0.0011, 0.3593], ["Si", 0.4961, 0.7415, 0.3591], ["Ge", 0.7426, 0.497, 0.3555], ["Si", 0.1236, 0.1264, 0.3109], ["Si", 0.3764, 0.3736, 0.3109], ["Si", 0.1236, 0.6264, 0.3109], ["Si", 0.3764, 0.8736, 0.3109], ["Si", 0.6236, 0.1264, 0.3109], ["Si", 0.8764, 0.3736, 0.3109], ["Si", 0.6236, 0.6264, 0.3109], ["Si", 0.8764, 0.8736, 0.3109], ["Si", 0.9986, 0.0014, 0.2675], ["Si", 0.2514, 0.2486, 0.2675], ["Si", 0.9986, 0.5014, 0.2675], ["Si", 0.2514, 0.7486, 0.2675], ["Si", 0.4986, 0.0014, 0.2675], ["Si", 0.7514, 0.2486, 0.2675], ["Si", 0.4986, 0.5014, 0.2675], ["Si", 0.7514, 0.7486, 0.2675], ["Ge", 0.1236, 0.3736, 0.2231], ["Si", 0.3764, 0.1264, 0.2231], ["Ge", 0.1236, 0.8736, 0.2231], ["Si", 0.3764, 0.6264, 0.2231], ["Ge", 0.6236, 0.3736, 0.2231], ["Si", 0.8764, 0.1264, 0.2231], ["Ge", 0.6236, 0.8736, 0.2231], ["Si", 0.8764, 0.6264, 0.2231], ["Si", 0.9986, 0.2486, 0.1777], ["Ge", 0.2514, 0.0014, 0.1777], ["Si", 0.9986, 0.7486, 0.1777], ["Ge", 0.2514, 0.5014, 0.1777], ["Si", 0.4986, 0.2486, 0.1777], ["Ge", 0.7514, 0.0014, 0.1777], ["Si", 0.4986, 0.7486, 0.1777], ["Ge", 0.7514, 0.5014, 0.1777], ["Si", 0.1236, 0.1264, 0.1333], ["Si", 0.3764, 0.3736, 0.1333], ["Si", 0.1236, 0.6264, 0.1333], ["Si", 0.3764, 0.8736, 0.1333], ["Si", 0.6236, 0.1264, 0.1333], ["Si", 0.8764, 0.3736, 0.1333], ["Si", 0.6236, 0.6264, 0.1333], ["Si", 0.8764, 0.8736, 0.1333], ["Si", 0.9938, 0.0031, 0.0887], ["Si", 0.2509, 0.2525, 0.0889], ["Si", 0.9944, 0.5014, 0.091], ["Si", 0.2512, 0.754, 0.0909], ["Si", 0.4923, 0.0097, 0.0881], ["Si", 0.7498, 0.2497, 0.0862], ["Si", 0.4941, 0.5004, 0.089], ["Si", 0.7455, 0.76, 0.0906], ["Ge", 0.1152, 0.3762, 0.0454], ["Si", 0.3937, 0.1566, 0.0421], ["Ge", 0.1296, 0.883, 0.0465], ["Si", 0.3713, 0.6296, 0.0463], ["Ge", 0.6164, 0.3776, 0.0408], ["Si", 0.8742, 0.1243, 0.0393], ["Ge", 0.619, 0.882, 0.0432], ["Si", 0.8804, 0.642, 0.0507], ["Si", 0.0116, 0.2416, 0.9977], ["Ge", 0.2391, 0.0438, 0.0063], ["Si", 0.0204, 0.7396, 0.0064], ["Ge", 0.2213, 0.5275, 0.0024], ["Si", 0.5531, 0.2636, 0.9784], ["Ge", 0.727, 0.0153, 0.9894], ["Si", 0.4984, 0.7465, 0.0026], ["Ge", 0.7272, 0.5486, 0.0079], ["Hf", 0.6916, 0.8899, 0.7571], ["Si", 0.4168, 0.2007, 0.6561], ["Hf", 0.1759, 0.1141, 0.9072], ["O", 0.2453, 0.0402, 0.7374], ["Hf", 0.7146, 0.2545, 0.598], ["O", 0.4833, 0.7212, 0.5327], ["O", 0.8001, 0.6321, 0.6634], ["O", 0.8303, 0.8093, 0.7319], ["O", 0.348, 0.1502, 0.6127], ["O", 0.4404, 0.2581, 0.9412], ["O", 0.3536, 0.7211, 0.7005], ["O", 0.9042, 0.4029, 0.4582], ["O", 0.2992, 0.2766, 0.6749], ["Hf", 0.4943, 0.3651, 0.7959], ["Hf", 0.177, 0.264, 0.6202], ["Hf", 0.9427, 0.3049, 0.6937], ["Hf", 0.7971, 0.4604, 0.772], ["O", 0.8954, 0.8452, 0.5561], ["O", 0.2643, 0.7314, 0.4951], ["O", 0.4745, 0.2918, 0.8569], ["Si", 0.1604, 0.6301, 0.7811], ["O", 0.5556, 0.2196, 0.7519], ["Hf", 0.8652, 0.7258, 0.6054], ["O", 0.1624, 0.4796, 0.7731], ["Hf", 0.3843, 0.6449, 0.8503], ["O", 0.748, 0.5238, 0.8732], ["O", 0.0776, 0.162, 0.6657], ["O", 0.2766, 0.492, 0.8531], ["Hf", 0.1098, 0.5417, 0.6183], ["O", 0.0023, 0.7389, 0.8898], ["O", 0.8221, 0.9137, 0.6362], ["O", 0.4882, 0.948, 0.7561], ["O", 0.9389, 0.3036, 0.9577], ["O", 0.765, 0.2353, 0.491], ["Hf", 0.8995, 0.6355, 0.8556], ["Hf", 0.2457, 0.3714, 0.731], ["Si", 0.9231, 0.0032, 0.8126], ["O", 0.1615, 0.1438, 0.4612], ["O", 0.8656, 0.8241, 0.4705], ["O", 0.7653, 0.7514, 0.8931], ["O", 0.9496, 0.1416, 0.8288], ["O", 0.9979, 0.0008, 0.4974], ["Hf", 0.6365, 0.6231, 0.9113], ["O", 0.76, 0.3471, 0.6611], ["O", 0.2881, 0.0291, 0.8709], ["O", 0.4762, 0.5323, 0.8971], ["O", 0.7758, 0.5343, 0.953], ["O", 0.9736, 0.5978, 0.5834], ["Hf", 0.1551, 0.8116, 0.6741], ["O", 0.0453, 0.3884, 0.6476], ["O", 0.6501, 0.3271, 0.9412], ["O", 0.8504, 0.6266, 0.7884], ["O", 0.7649, 0.2554, 0.8778], ["Hf", 0.7858, 0.2086, 0.8133], ["Si", 0.3406, 0.609, 0.6642], ["O", 0.4257, 0.8173, 0.966], ["O", 0.7016, 0.6569, 0.5906], ["O", 0.6582, 0.0912, 0.8405], ["O", 0.7603, 0.0012, 0.5134], ["O", 0.6575, 0.4336, 0.588], ["O", 0.4829, 0.5689, 0.6585], ["O", 0.7595, 0.9692, 0.934], ["O", 0.2046, 0.4156, 0.5881], ["O", 0.2737, 0.0056, 0.9511], ["Si", 0.6912, 0.9683, 0.6505], ["O", 0.0406, 0.9381, 0.6928], ["O", 0.8674, 0.1351, 0.6859], ["O", 0.1836, 0.293, 0.8819], ["O", 0.0317, 0.0193, 0.9058], ["O", 0.0978, 0.898, 0.6166], ["Si", 0.6798, 0.123, 0.5074], ["Si", 0.3781, 0.8101, 0.514], ["O", 0.5736, 0.0939, 0.4728], ["O", 0.5281, 0.0069, 0.8983], ["O", 0.925, 0.3794, 0.8107], ["Hf", 0.6791, 0.2004, 0.6998], ["O", 0.4248, 0.8997, 0.4756], ["O", 0.8603, 0.9192, 0.8493], ["O", 0.9164, 0.4777, 0.7213], ["O", 0.0369, 0.9621, 0.7843], ["O", 0.7077, 0.652, 0.488], ["O", 0.6682, 0.0025, 0.7026], ["Hf", 0.6641, 0.9036, 0.8693], ["O", 0.5134, 0.4776, 0.499], ["O", 0.1106, 0.6389, 0.9847], ["O", 0.6249, 0.1707, 0.5522], ["O", 0.9776, 0.4782, 0.8856], ["O", 0.573, 0.8861, 0.6404], ["O", 0.6717, 0.3627, 0.8062], ["O", 0.1215, 0.1168, 0.587], ["Hf", 0.5068, 0.6081, 0.7419], ["O", 0.3506, 0.3363, 0.4605], ["O", 0.0817, 0.264, 0.7374], ["Hf", 0.0921, 0.421, 0.8402], ["O", 0.5303, 0.7652, 0.8843], ["O", 0.5152, 0.5591, 0.8042], ["Hf", 0.3775, 0.9003, 0.909], ["O", 0.6451, 0.8282, 0.8129], ["Hf", 0.6075, 0.5941, 0.5356], ["O", 0.799, 0.2758, 0.7442], ["Hf", 0.6662, 0.5186, 0.6473], ["O", 0.2533, 0.6705, 0.627], ["Hf", 0.9179, 0.6648, 0.7167], ["Hf", 0.9243, 0.8798, 0.9144], ["O", 0.444, 0.0886, 0.6899], ["Hf", 0.2503, 0.9854, 0.5975], ["O", 0.6115, 0.125, 0.9718], ["Hf", 0.5903, 0.1865, 0.8936], ["O", 0.0192, 0.6934, 0.659], ["O", 0.2426, 0.5094, 0.6821], ["O", 0.6544, 0.5148, 0.7252], ["O", 0.0714, 0.6124, 0.8233], ["O", 0.9406, 0.8237, 0.9748], ["Hf", 0.3487, 0.3911, 0.9034], ["O", 0.5391, 0.2816, 0.6559], ["O", 0.1271, 0.1575, 0.9789], ["O", 0.3298, 0.2642, 0.7782], ["O", 0.8782, 0.1802, 0.597], ["O", 0.4112, 0.4499, 0.7405], ["O", 0.3262, 0.8976, 0.5517], ["Si", 0.881, 0.9164, 0.5111], ["Hf", 0.9682, 0.0508, 0.6304], ["Hf", 0.075, 0.0709, 0.734], ["O", 0.6719, 0.1085, 0.6357], ["O", 0.1, 0.5906, 0.4591], ["O", 0.2977, 0.6756, 0.7907], ["Hf", 0.4046, 0.1037, 0.7554], ["O", 0.2751, 0.4643, 0.9536], ["O", 0.6024, 0.6517, 0.9798], ["O", 0.8073, 0.0344, 0.7786], ["O", 0.099, 0.6998, 0.739], ["O", 0.5818, 0.7654, 0.7211], ["Hf", 0.4639, 0.886, 0.6917], ["O", 0.3064, 0.9131, 0.6547], ["O", 0.2917, 0.766, 0.8801], ["Hf", 0.8269, 0.3886, 0.916]]}, "definitions": "The barrier for holes is the channel's valence edge less the insulator's, and that for electrons is the insulator's conduction edge less the channel's. By our own rule, the glass's valence edge passes over one filled level for every 20 anions, which in oxides usually puts it 0.2 to 0.7 eV under the highest, and with nitrogen can put it further. Its conduction edge passes over up to as many empty levels that are spread over fewer than ten atoms.", "run_times": ["r²SCAN and HSE06 on the channel's crystal in our DFT code (8 atoms): 120 s on 16 vCPUs (Intel Xeon).", "melt, quench and vibrations of the glass with PET-MAD, 6 runs (105 atoms): 2,193 to 2,435 s each on 4 vCPUs (AMD EPYC).", "r²SCAN relaxation of the glass in our DFT code, 6 runs (105 atoms): 224 to 977 s each on 16 vCPUs (AMD EPYC, Intel Xeon).", "levels of the glass in our DFT code, once with HSE06 and twice with dielectric-dependent PBE0, 6 runs (105 atoms): 405 to 776 s each on 16 vCPUs (AMD EPYC, Intel Xeon).", "melt and quench of the insulator on the channel with PET-MAD, 10 runs (224 atoms): 981 to 1,830 s each on 16 vCPUs (AMD EPYC).", "r²SCAN relaxation of the stack in our DFT code, 10 runs (224 atoms): 171 to 365 s each on 16 vCPUs (AMD EPYC, Intel Xeon)."]}